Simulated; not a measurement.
{"formula": "Cu2In2SiS6", "space_group": "Cc", "property": "Seebeck coefficient against doping and temperature", "of": {"carriers": "holes"}, "method": {"name": "Boltzmann equation at a constant relaxation time, on HSE06's bands with spin–orbit coupling, as our own script fitted them to its levels and r²SCAN's", "program": "The DFT code and BoltzTraP2 26.3.1", "known_error": "In our tests on 16 doped crystals with gaps under 1 eV in r²SCAN, it missed 66 measured coefficients by 20 μV/K in the median, and nine in ten by under 70."}, "notes": ["BoltzTraP2 interpolated the bands from 128 k-points that symmetry leaves distinct, and misses further points near the edges by about 2 meV.", "Each mass is that of one parabolic band with as many holes and the same conductivity or Seebeck coefficient.", "The values without an axis are for grains of all orientations side by side. In so low a symmetry the axes are the conductivity's principal ones, which are found anew at each doping and temperature.", "While one sign of carrier conducts, the coefficient depends on how the relaxation time changes with energy, and not on its length. The second set of values has scattering in proportion to the density of states, which in doped crystals missed measurements by more, nearly always falling short, and sometimes had the wrong sign.", "Doping only moves the Fermi level in the static crystal's bands, which is crude at 10²¹ per cm³. Phonon drag and polarons are left out, and whether the crystal can be so doped or so heated isn't calculated.", "The remaining notes are on the crystal's structure and ground state.", "r²SCAN puts Cu's and Ag's filled d levels too high, so such a compound's gap is typically 0.6 to 1.1 eV too narrow, and can close."], "caution": "Some of these results are doubtful; see the notes after them.", "values": {"net_doping_per_cm3": [1e+18, 1e+19, 1e+20, 1e+21], "seebeck_coefficient_microvolt_per_K": {"300 K": [593, 398, 224, 95], "600 K": [723, 525, 331, 154], "900 K": [777, 579, 382, 192]}, "seebeck_coefficient_with_scattering_by_density_of_states_microvolt_per_K": {"300 K": [482, 286, 114, 38], "600 K": [615, 417, 227, 81], "900 K": [687, 492, 297, 124]}, "seebeck_coefficient_by_axis_microvolt_per_K": {"best conducting": {"300 K": [587, 392, 221, 97], "600 K": [726, 529, 335, 162], "900 K": [786, 588, 391, 202]}, "second": {"300 K": [579, 383, 208, 95], "600 K": [707, 509, 317, 156], "900 K": [776, 577, 381, 194]}, "third": {"300 K": [639, 444, 264, 90], "600 K": [738, 539, 340, 135], "900 K": [762, 564, 365, 167]}}, "conductivity_over_relaxation_time_1e18_per_ohm_m_s": {"300 K": [0.017, 0.17, 1.5, 13], "600 K": [0.012, 0.12, 1.2, 10], "900 K": [0.0097, 0.097, 0.96, 8.6]}, "conductivity_over_relaxation_time_by_axis_1e18_per_ohm_m_s": {"best conducting": {"300 K": [0.023, 0.23, 2.1, 17], "600 K": [0.017, 0.17, 1.7, 14], "900 K": [0.014, 0.14, 1.4, 12]}, "second": {"300 K": [0.018, 0.18, 1.6, 12], "600 K": [0.012, 0.12, 1.1, 9.8], "900 K": [0.0088, 0.088, 0.87, 8.0]}, "third": {"300 K": [0.0088, 0.088, 0.9, 9.0], "600 K": [0.0086, 0.086, 0.85, 7.0], "900 K": [0.0067, 0.067, 0.66, 5.5]}}, "undoped_seebeck_coefficient_microvolt_per_K": {"900 K": -774}, "undoped_seebeck_coefficient_with_scattering_by_density_of_states_microvolt_per_K": {"900 K": -926}, "undoped_seebeck_coefficient_by_axis_microvolt_per_K": {"best conducting": {"900 K": -849}, "second": {"900 K": -792}, "third": {"900 K": -672}}, "undoped_conductivity_over_relaxation_time_1e18_per_ohm_m_s": {"900 K": 0.00022}, "undoped_conductivity_over_relaxation_time_by_axis_1e18_per_ohm_m_s": {"best conducting": {"900 K": 0.00023}, "second": {"900 K": 0.00021}, "third": {"900 K": 0.00021}}, "undoped_carriers_of_each_sign_per_cm3": {"900 K": 2100000000000000.0}, "fermi_level_below_the_valence_band_top_eV": {"300 K": [-0.11, -0.05, 0.02, 0.12], "600 K": [-0.29, -0.17, -0.05, 0.09], "900 K": [-0.51, -0.33, -0.15, 0.05]}, "conductivity_mass_in_electron_masses": {"300 K": [1.7, 1.7, 1.8, 2.2], "600 K": [2.3, 2.3, 2.3, 2.7], "900 K": [2.9, 2.9, 2.9, 3.3]}, "seebeck_mass_in_electron_masses": {"300 K": [2.2, 2.2, 2.5, 3.4], "600 K": [3.0, 3.0, 3.0, 3.2], "900 K": [3.0, 3.0, 3.0, 3.0]}, "highest_power_factor_over_relaxation_time_1e10_W_per_m_K2_s": {"300 K": 12, "600 K": 25, "900 K": 32}, "doping_at_that_power_factor_per_cm3": {"300 K": 6e+20, "600 K": 9e+20, "900 K": 1e+21}, "seebeck_coefficient_at_that_power_factor_microvolt_per_K": {"300 K": 123, "600 K": 165, "900 K": 192}, "gap_of_these_bands_eV": 1.69}, "structure": {"cell": {"a": 11.919, "b": 6.812, "c": 12.011, "beta": 110.34}, "sites": [["Cu", "4a", 0, 0.1156, 0], ["Cu", "4a", 0.2008, 0.2714, 0.6548], ["In", "4a", 0.0167, 0.3814, 0.3053], ["In", "4a", 0.3416, 0.0711, 0.9984], ["Si", "4a", 0.267, 0.2407, 0.2401], ["S", "4a", 0.0196, 0.2276, 0.4967], ["S", "4a", 0.1906, 0.2607, 0.0536], ["S", "4a", 0.1947, 0.0119, 0.7912], ["S", "4a", 0.2143, 0.5, 0.3048], ["S", "4a", 0.3824, 0.2496, 0.6087], ["S", "4a", 0.4546, 0.242, 0.3069]], "relaxed_in": "r²SCAN", "starting_structure": "a calculated one from the Materials Project"}, "ground_state": {"method": "r²SCAN", "program": "dft", "energy_above_hull_meV_per_atom": 47, "magnetic_order": "none"}, "notes_on_the_results": {"notes": ["The bands are r²SCAN's, corrected by a fit to HSE06's own levels at 36 k-points. Near the edges the fit misses a point that is left out of it by about 7 meV, on average.", "The bands have a gap of 1.69 eV, against a gap of 0.77 eV in r²SCAN with spin–orbit coupling.", "Within 0.3 eV of their top, the valence bands have maxima at Γ (one valley), at Γ (one valley, 0.07 eV lower), at Γ (one valley, 0.14 eV lower), at the zone-boundary point k = (0, 0, 0.5) (one valley, in one spin–orbit branch, 0.24 eV lower) and further off at other points. Here k is in the reciprocal axes of the conventional cell. Near the valence band's top the fit misses one of HSE06's own levels by 26 meV, so a valley there may be only the fit's, and the holes' masses and coefficients may be well off. Valleys with a barrier of under 15 meV between them count as one. Where the coupling parts the spins, a valley that is named for a point may lie beside it.", "The undoped values hang on the gap, and the coefficient above all on the assumption that electrons and holes have the same relaxation time. At 900 K they hold only for a perfect crystal, since a real one's defects can outnumber so few carriers. At 900 K the coefficient can be tens of μV/K off, since the sums count no state over 18 kT from the Fermi level. At 300 and 600 K the gap is too wide for the sums to give them.", "The highest power factor is sought among the dopings of 10¹⁷ to 10²¹ per cm³ that give the coefficient the carriers' own sign, and leave the Fermi level within 0.5 eV of the gap. At 900 K it is still rising at one of those limits."]}, "run_times": {"this_property": ["r²SCAN+SOC single point with band energies, 7 runs (22 atoms, 50 k-points): from 40 s (bands at 6 k-points) to 80 s (bands at 39 k-points) on 16 vCPUs, summing to 6.3 min.", "Gaussian-process model of a hybrid's correction to the bands, 3 runs: 2 s each on 4 vCPUs (AMD EPYC), summing to 6 s.", "HSE06+SOC single point with band energies, 5 runs (22 atoms, 15 k-points, bands at 6 k-points, light settings): 2.5 to 3.4 min each on 32 vCPUs (AMD EPYC), summing to 15 min.", "BoltzTraP2, band interpolation and Boltzmann transport (22 atoms, 34 bands, 128 irreducible k-points): 8 s on 4 vCPUs (AMD EPYC).", "BoltzTraP2, band interpolation and search for valleys (22 atoms, 34 bands, 128 irreducible k-points): 3 s on 4 vCPUs (AMD EPYC).", "Together these used 9.7 vCPU-hours."]}}